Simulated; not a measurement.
{"formula": "K4Cu3F10", "space_group": "I4/mmm", "property": "relaxed structure and formation energy", "method": {"name": "r²SCAN+U (U = 3 eV on Cu)", "program": "dft", "known_error": "On oxides, oxysalts and halides of mono- and divalent Cu in our tests, each left out of the fit of its elements' energies, it missed measured formation enthalpies by 0.02 eV per atom on average. Its competing phases and elements may have used any of our builds. Put on one zero, their energies agreed within 0.13 meV per atom in nine of ten, but about one magnetic run in fifty ended in another state."}, "notes": ["A learned potential took the relaxation's first steps, and DFT finished it. No distortion of lower symmetry was looked for, except any that an order of spins or orbitals brings, so the crystal may be unstable against one.", "The hull is built from a list of measured and predicted phases of these elements, in the same method. Most of those were relaxed by a learned potential and then loosely by DFT, which in a few left the potential's cell as it was.", "The energies of the metals with a U, and of O₂, F₂ and Cl₂, each have a shift that is fitted to measured formation enthalpies.", "A label such as K1 counts that element's sites, in the structure's order.", "The formation energy is relative to bcc K, Cu's fitted energy and F₂'s fitted energy.", "Its gap is called direct or indirect in the zone of the magnetic cell, which is twice as large as the crystal's primitive cell and folds its bands.", "In our tests on five chlorides and bromides, the gap in r²SCAN with a U was up to 1.5 eV too narrow. We have tested no fluoride, whose gap may be several eV too narrow.", "r²SCAN+U can choose the wrong magnetic order, or give one to a crystal that really has none."], "caution": "Some of these results are doubtful; see the notes after them.", "structure": {"cell": {"a": 4.137, "c": 27.82}, "sites": [["K", "4e", 0, 0, 0.3004], ["K", "4e", 0, 0, 0.4323], ["Cu", "2a", 0, 0, 0], ["Cu", "4e", 0, 0, 0.1381], ["F", "4c", 0, 0.5, 0], ["F", "4e", 0, 0, 0.0688], ["F", "4e", 0, 0, 0.2062], ["F", "8g", 0, 0.5, 0.1367]], "relaxed_in": "r²SCAN+U (U = 3 eV on Cu)", "before_relaxation": {"source": "a calculated one from the Alexandria database", "space_group": "I4/mmm", "cell": {"a": 4.106, "c": 29.09}, "sites": [["K", "4e", 0, 0, 0.2982], ["K", "4e", 0, 0, 0.4317], ["Cu", "2a", 0, 0, 0], ["Cu", "4e", 0, 0, 0.1385], ["F", "4c", 0, 0.5, 0], ["F", "4e", 0, 0, 0.0694], ["F", "4e", 0, 0, 0.2072], ["F", "8g", 0, 0.5, 0.1375]]}}, "values": {"formation_energy_eV_per_atom": -2.465, "energy_above_hull_meV_per_atom": 21, "band_gap_eV": 1.63, "gap_is_direct": false, "least_direct_gap_eV": 2.08, "density_g_per_cm3": 3.75, "volume_Å3_per_atom": 14.0, "magnetic_order": "antiferromagnetic", "kind_of_order_is_decided_in_this_method": true, "net_moment_μB_per_formula_unit": 0.0, "dimensions_of_bonding": 3, "is_polar": false, "nearest_neighbours_Å": {"Cu–F": 1.89, "K–F": 2.62}, "neighbours": {"K1": "9 F (1 at 2.62, 4 at 2.71 and 4 at 2.93 Å)", "K2": "12 F (4 at 2.80, 4 at 2.82 and 4 at 2.93 Å) [KF₁₂ cuboctahedron]", "Cu1 and Cu2": "6 F at 1.89 to 2.07 Å [CuF₆ octahedron]", "F1, F2 and F4": "2 Cu at 1.91 to 2.07 Å (178 to 180° apart) and 4 K at 2.71 to 2.93 Å", "F3": "1 Cu at 1.89 Å and 5 K (1 at 2.62 and 4 at 2.93 Å)"}, "shortest_distances_of_other_pairs_Å": {"K–Cu": 3.39, "K–K": 3.67, "Cu–Cu": 3.84}, "lowest_mixture_of_other_formulas": [{"formula": "K3Cu2F7", "space_group": "Ccce", "share_of_atoms": 0.706, "formation_energy_eV_per_atom": -2.515, "structure_is_by_analogy": true}, {"formula": "KCuF3", "space_group": "I4/mcm", "share_of_atoms": 0.294, "formation_energy_eV_per_atom": -2.417, "structure_is_from": "the Materials Project"}], "energy_above_that_mixture_meV_per_atom": 21}, "notes_on_the_results": {"notes": ["Through its 6 F, Cu1 shares corners with 6 Cu (Cu–F–Cu 180°). Through its 6 F, Cu2 shares corners with 5 Cu (Cu–F–Cu 178 to 180°). That count leaves out K.", "Learned potentials relaxed some other structures of this formula and put them higher, and DFT didn't calculate them, so one may still be lower. The nearest is in space group C2/m, and is estimated to lie about 45 meV per atom higher.", "The relaxed crystal is itself among the listed phases, one from Alexandria.", "In its magnetic order, a distortion strains the crystal by up to 0.4%, which is averaged out in the structure that is given.", "Occupations of the d shells' natural orbitals, out of 1 for each spin, with U = 3 eV on Cu: Cu1, majority 1.00 × 3, 0.99 × 2 and minority 1.00 × 3, 0.99, 0.19; Cu2, majority 1.00 × 3, 0.99 × 2 and minority 1.00 × 3, 0.99, 0.20.", "The electrons with a U may settle in several states, and this is the lowest that a search found in this cell."]}, "run_times": {"relaxation_and_ground_state": ["The learned potential PET-MAD, first guess at the structure, which DFT may not use (17 atoms): 11 s on 4 vCPUs (Intel Xeon).", "r²SCAN+U single point, 6 runs (17 atoms): from 7 s (128 k-points, light settings) to 26 s (128 k-points, spin-polarised, light settings) on 4 vCPUs, summing to 1.8 min.", "r²SCAN+U single point, 18 runs (spin-polarised): from 6 s (34 atoms, 15 k-points, light settings) to 5.6 min (34 atoms, 196 k-points) on 16 vCPUs, summing to 19 min.", "r²SCAN+U search for the lowest filling of the orbitals, 2 runs (spin-polarised, light settings): 45 s (34 atoms, 10 k-points) and 58 s (17 atoms, 25 k-points) on 4 vCPUs.", "r²SCAN+U relaxation, 6 runs (spin-polarised): from 45 s (17 atoms, 243 k-points, 7 steps) to 6.8 min (34 atoms, 196 k-points, 15 steps) on 16 vCPUs, summing to 18 min.", "r²SCAN+U single point with band energies, 3 runs (34 atoms, 196 k-points, spin-polarised): from 67 s (bands at 50 k-points) to 3.0 min (bands at 29 k-points) on 16 vCPUs (Intel Xeon), summing to 6.5 min.", "Together these used 12 vCPU-hours."]}}